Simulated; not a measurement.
{"step": "Ti(CH3CH(CH3)O)(NH2)* → Ti(CH3CH(CH3)O)(NH)* + H*", "face": "TiN(100)", "about": "Part of a network of reactions for the thermal atomic layer deposition of TiN on itself. The slab was cut from the crystal at rev-vdW-DF2's lattice (a = 4.230 Å), and is 6.4 Å thick, with its lowest 50% of atoms held and N and Ti outermost. In rev-vdW-DF2 it had the lowest surface energy of 6 endings with the film's own formula, of 6 low-index faces that aren't polar, each in its smallest cell. In rev-vdW-DF2's tests of this slab with Cl, CO and an adatom, a finer k-mesh than the energies' moved an energy of adsorption by up to 0.03 eV (1.4%), a wider cell (where the site was the same) by 0.010 eV (0.5%), and more held layers by 0.12 eV (6.2%), where the percentages are of those energies' mean size. Its low work function can bring the program's warning of density in the vacuum, but 7.5 Å more vacuum moved the energies of NH₃, NH₂ and Br by under 0.001 eV (0.1% of their binding). Vibrations are taken on a rigid slab, so by the reduced mass the stretch of a bond to one of its N, other than H's, can be a quarter or more too low.", "method": "Plane-wave PAW DFT in our DFT code. rev-vdW-DF2 made the structures and vibrations, from starts that learned potentials proposed, and r²SCAN+rVV10, optB88-vdW and RPBE are single points on those structures. optB88-vdW is close kin to rev-vdW-DF2, so their agreement shows little, and RPBE has no dispersion, so it binds large fragments too weakly. A star marks what is adsorbed. Each fragment is alone in its cell on a clean face, where a film that grows is crowded and rough. Energies are electronic, with no zero-point energy unless they say so. The slab is Ti48N48, with its lowest 48 atoms held, in a cell of 1.07 nm² by 25 Å, with a dipole correction. Its k-mesh is 2×2 shifted for structures and 3×3 for energies, which are extrapolated from a Gaussian smearing of 0.2 eV. Each energy had a search for lower electronic states. rev-vdW-DF2's also tested for a magnet, and the other methods have spin only where it found one. Wavenumbers are with the slab held still, so by the reduced mass the stretch of a bond to one of its atoms is too low, by up to about half where that atom is much the lighter. Reactants and products are each at their lowest found, and apart, from runs that aren't among those timed here. Atoms count as bonded within 1.22 times the sum of their covalent radii plus 0.1 Å, and hollows of different stacking aren't told apart.", "search": "The learned potential PET-MAD began 18 scans and 40 guesses with the bonds half made, and refined the lowest, which it also tried at 24 other places. Another learned potential climbed from 32 copies of the lowest tops. DFT tried 4 of the lowest paths, and a lower one may exist. Moves between sites and conformers are taken to be faster than the step. One calculator jumped between all these structures, which is the likely cause of any warning on its trajectory's energy.", "known_errors": ["Against 15 barriers of small molecules on Ru, Rh, Ir and NiAl, derived from measurements (three are those of functionals that match molecular beams, one of them RPBE), the mean absolute error was 0.41 eV (46% of the mean size) in rev-vdW-DF2, 0.50 (55%) in r²SCAN+rVV10, 0.35 (39%) in optB88-vdW and 0.16 (18%) in RPBE. On average rev-vdW-DF2 put the 7 from the gas 0.56 eV (77%) too low, the 5 splittings on the surface 0.29 eV (31%) too low and the 3 recombinations 0.28 eV (22%) too high. In rev-vdW-DF2, 29 differences between them of over 0.2 eV (0.87 on average) were 58% off, and 86% had the right sign. So rev-vdW-DF2 missed our pass mark (0.2 eV and 25%, with differences under 50% off and 85% right in sign). RPBE met it. Trends between faces are barely tested. No measured case had a halogen, a precursor or a large ligand, or was on Mo or a silicide.", "In all 26 whole reactions that were checked against tabulated enthalpies (of metal halides, carbonyls and RuO₄), all four methods put the way from the gaseous precursor to the film too far uphill, by a mean 1.6 to 1.9 eV a molecule (47% to 57% of the mean size). Their spread doesn't show this error, and how it's shared among the steps is unknown.", "A random 162 steps were searched again on PET-MAD alone, about three times as hard and from another seed. In rev-vdW-DF2 its top was over 0.1 eV lower (about 14% of a typical barrier) in 24, and that much higher in 11. Only 10 of the lower ones were converged saddles that lead to the products, and those were at most 0.5 eV lower.", "As a test of the program alone, VASP made r²SCAN+rVV10 single points on the same structures for 1099 steps of smaller fragments without spin. Its barriers differed from our DFT code's by a mean 0.004 eV (0.6% of their mean size), and by at most 0.03."], "outcome": "The top is a saddle that was converged on DFT's forces, with a negative curvature along its mode. DFT relaxations from its two sides gave the structures before and after it. Those could stop at 0.05 eV/Å, so either may be a shelf and no true minimum.", "top_above_the_reactants_eV": {"rev-vdW-DF2": 0.82, "r²SCAN+rVV10": 0.88, "optB88-vdW": 0.85, "RPBE": 0.84, "range": "0.06 eV, 7% of their mean size (0.06 eV without RPBE)"}, "reaction_energy_eV": {"rev-vdW-DF2": 0.74, "r²SCAN+rVV10": 0.61, "optB88-vdW": 0.64, "RPBE": 0.68, "range": "0.13 eV, 19% of their mean size (0.13 eV without RPBE)", "signs": "agree"}, "rates": {"about": "By transition-state theory, at kT/h over the highest in free energy of the top and the two sides, with no tunnelling, diffusion or count of equivalent paths. Where two fragments meet, a constant is per site, and is to be multiplied by both coverages. The adsorbate's atoms vibrate harmonically on a rigid slab, with imaginary modes and those under 50 cm⁻¹ raised to that, which understates the entropy of what is loosely bound.", "°C": [200, 300, 400], "forward": {"rev-vdW-DF2_zero_point_change_to_the_top_eV": -0.15, "rev-vdW-DF2_prefactor_over_the_top_at_300_°C_per_s": "5.1e+12", "log10_rate_constant_per_s": {"rev-vdW-DF2": [5.5, 6.8, 7.7], "r²SCAN+rVV10": [4.9, 6.3, 7.3], "optB88-vdW": [5.1, 6.5, 7.4], "RPBE": [5.2, 6.6, 7.5], "range": [0.6, 0.5, 0.4], "range_without_RPBE": [0.6, 0.5, 0.4]}}, "backward": {"rev-vdW-DF2_zero_point_change_to_the_top_eV": 0.02, "rev-vdW-DF2_prefactor_over_the_top_at_300_°C_per_s": "4.3e+12", "log10_rate_constant_per_s": {"rev-vdW-DF2": [11.5, 11.7, 11.8], "r²SCAN+rVV10": [9.5, 10.1, 10.5], "optB88-vdW": [10.1, 10.5, 10.8], "RPBE": [10.6, 11.0, 11.2], "range": [2.0, 1.6, 1.3], "range_without_RPBE": [2.0, 1.6, 1.3]}}}, "in_rev-vdW-DF2": {"apart": {"Ti(CH3CH(CH3)O)(NH2)*": "Ti to 1 N and 4 Ti; O to 1 Ti; N to 1 Ti", "Ti(CH3CH(CH3)O)(NH)*": "Ti to 1 N and 4 Ti; O to 1 Ti; N to 1 Ti", "H*": "H to 1 Ti"}, "along_the_path": {"before": {"eV_against_the_top_on_the_structures_mesh": -0.81, "parting_N13–H15_Å": 1.03, "bonded": "Ti to 1 N and 4 Ti; O to 1 Ti; N to 1 Ti"}, "top": {"eV_against_the_top_on_the_structures_mesh": 0.0, "parting_N13–H15_Å": 1.45, "bonded": "Ti to 1 N and 4 Ti; O to 1 Ti; N to 1 Ti"}, "after": {"eV_against_the_top_on_the_structures_mesh": -1.17, "parting_N13–H15_Å": 2.78, "bonded": "Ti to 1 N and 4 Ti; O to 1 Ti; N to 1 Ti; H to 1 Ti"}}, "at_the_top": {"bonds_to_the_slab_Å": {"Ti1–N(s)": [1.91], "Ti1–Ti(s)": [2.88, 2.91, 2.93, 3.05], "O12–Ti(s)": [2.22], "N13–Ti(s)": [2.26]}, "own_bonds_Å": {"C2–C6": 1.52, "C6–C8": 1.52, "Ti1–O12": 1.93, "C6–O12": 1.42, "Ti1–N13": 1.85, "Ti1–H15": 1.79}, "bader_charge_e": -0.24, "bader_charges_e": {"Ti1": 1.44, "C2": 0.03, "C6": 0.54, "C8": 0.02, "O12": -1.2, "N13": -1.23}, "work_function_eV": {"clean": 3.17, "with_it": 2.99}, "d_band_centre_of_the_bonded_atoms_when_clean_eV": 0.79, "largest_move_of_a_slab_atom_Å": 0.17, "wavenumbers_cm-1": "1215i 39 59 73 119 142 143 178 213 224 263 268 325 357 417 479 524 545 690 741 830 850 890 911 965 1109 1116 1146 1297 1304 1336 1356 1420 1425 1439 1448 1641 2828 2929 2933 2994 2995 3008 3014 3448", "structure_Å": "Ti1 0.00 0.00 1.88; C2 -0.05 3.83 3.42; H3 0.86 3.38 3.85; H4 0.23 4.38 2.51; H5 -0.46 4.56 4.14; C6 -1.07 2.75 3.10; H7 -1.96 3.22 2.63; C8 -1.52 1.99 4.35; H9 -0.66 1.52 4.84; H10 -1.99 2.67 5.07; H11 -2.25 1.21 4.08; O12 -0.53 1.83 2.16; N13 0.46 -1.76 2.21; H14 0.89 -2.52 2.75; H15 1.57 -0.86 1.98; Ti(s) -2.24 -0.51 -0.12; Ti(s) 0.34 -2.22 0.00; Ti(s) -0.52 2.11 -0.05; Ti(s) 2.09 0.37 -0.07; N(s) -0.09 -0.05 -0.02"}}, "run_times": ["a search for a fragment's poses with the learned potential PET-MAD (111 atoms): 1,111 s on 16 vCPUs (AMD EPYC).", "a search for a step's saddles with the learned potential PET-MAD (111 atoms): 790 s on 16 vCPUs (AMD EPYC).", "rev-vdW-DF2 search for a saddle and its ends in our DFT code, with the learned potential PET-MAD choosing the steps, 2 runs (111 atoms): 668 to 1,001 s each on 16 vCPUs (AMD EPYC, Intel Xeon).", "rev-vdW-DF2 relaxation of a slab in our DFT code (96 atoms): 72 s on 16 vCPUs (Intel Xeon).", "rev-vdW-DF2 single point on a slab in our DFT code, with a search for lower electronic states, 3 runs (96 to 111 atoms): 53 to 1,325 s each on 16 vCPUs (AMD EPYC, Intel Xeon).", "r²SCAN+rVV10 single point on a slab in our DFT code, with a search for lower electronic states, 2 runs (96 to 111 atoms): 141 to 402 s each on 16 vCPUs (AMD EPYC, Intel Xeon).", "optB88-vdW single point on a slab in our DFT code, with a search for lower electronic states, 2 runs (96 to 111 atoms): 53 to 79 s each on 16 vCPUs (AMD EPYC).", "RPBE single point on a slab in our DFT code, with a search for lower electronic states, 2 runs (96 to 111 atoms): 53 to 125 s each on 16 vCPUs (AMD EPYC, Intel Xeon).", "searches for saddles and their ends with a learned potential, and not DFT (111 atoms): 20 s on one shared H100.", "rev-vdW-DF2 force constants of an adsorbate by finite differences in our DFT code, 3 runs (111 atoms): 491 to 1,617 s each on 16 vCPUs (AMD EPYC, Intel Xeon)."]}